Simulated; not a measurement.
{"formula": "BaAg2SiSe2S2", "space_group": "C2", "property": "electric field gradients and quadrupole couplings", "method": {"name": "r²SCAN+rVV10", "program": "dft", "known_error": "In our tests on 74 crystals, 83 quadrupole couplings of various elements lay typically 10% from the measured ones, and within 25% four times in five, though small ones can be far off."}, "notes": ["The gradients are for atoms at rest. Vzz is the tensor's principal value of largest size. A coupling is the size of eQVzz/h, for the isotope's tabulated quadrupole moment Q (Stone, IAEA, INDC(NDS)-0833, 2021).", "The remaining notes are on the crystal's structure and ground state.", "r²SCAN+rVV10 puts Cu's and Ag's filled d levels too high, so such a compound's gap is typically 0.6 to 1.1 eV too narrow, and can close."], "caution": "Some of these results are doubtful; see the notes after them.", "structure": {"cell": {"a": 10.549, "b": 6.901, "c": 6.897, "beta": 129.69}, "sites": [["Ag", "4c", 0.25, 0, 0.263], ["Ba", "2a", 0, 0.5141, 0], ["Si", "2b", 0, 0.9881, 0.5], ["Se", "4c", 0.1486, 0.1872, 0.8414], ["S", "4c", 0.1537, 0.8131, 0.4725]], "relaxed_in": "r²SCAN+rVV10", "starting_structure": "a calculated one from the Open Quantum Materials Database"}, "values": {"sites": {"Ag": {"Vzz_1e21_V_per_m2": 10.9, "asymmetry": 0.02}, "Ba": {"Vzz_1e21_V_per_m2": -2.76, "asymmetry": 0.23, "isotope": "137Ba", "quadrupole_coupling_size_MHz": 15.7, "highest_NQR_line_MHz": 7.94}, "Si": {"Vzz_1e21_V_per_m2": 1.05, "asymmetry": 0.39}, "Se": {"Vzz_1e21_V_per_m2": 22.0, "asymmetry": 0.82}, "S": {"Vzz_1e21_V_per_m2": 9.41, "asymmetry": 0.81, "Vzz_axis": "towards a neighbouring Si", "isotope": "33S", "quadrupole_coupling_size_MHz": 15.8, "highest_NQR_line_MHz": 8.7}}}, "ground_state": {"method": "r²SCAN+rVV10", "program": "dft", "energy_above_hull_meV_per_atom": 13, "magnetic_order": "none"}, "notes_on_the_results": {"notes": ["By Löwdin's projections, S's p orbital along the axis of Vzz holds 1.37 electrons, and the two across it 1.71 each on average. These counts move charge from anions to cations, so they compare only between sites with like neighbours, and to about 0.03 electron. In our tests such counts followed large changes of a gradient, but not always those of about 10%.", "Where the asymmetry is near 1, Vzz's sign and axis say little."]}, "run_times": {"this_property": ["r²SCAN+rVV10 single point with electric field gradients (8 atoms, 192 k-points): 25 s on 4 vCPUs (AMD EPYC).", "r²SCAN+rVV10 single point (8 atoms, 192 k-points): 32 s on 4 vCPUs (AMD EPYC).", "Together these used 3.8 vCPU-minutes."]}}